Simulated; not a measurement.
{"series": "decomposition of an adsorbed fragment, as the crystal changes (reaction: BH₂* → BH* + H*; face: (001)-2×1; cover of the other sites: none; site: the two atoms of one dimer; other atom's group: H; strain: strained by −3.0% in its plane)", "what_changes": "the crystal", "about": "These values are gathered from the members' own records, and the series may have further members that aren't given here. A pair of members is compared in the methods that have both. The methods disagree on it if two put it in opposite orders, each by more than any stated margin, and it's otherwise too close to tell if one is within that margin. Signs are counted likewise. A percentage is null where the mean size is within the margin. Agreement between methods doesn't show that they're right.", "quantities": [{"quantity": "the barrier from the lowest earlier minimum on the surface to the saddle, in eV"}, {"quantity": "the largest rise on the whole way from the reactants to the products, any desorption included, in eV"}, {"quantity": "the reaction energy, in eV", "methods_and_checks": ["Plane-wave PAW DFT on slabs in the DFT code, with no zero-point terms. A learned potential proposed the structures, r²SCAN+rVV10 converged them, and any other method is a single point on those. This sort of step missed our check against measurements. Against a barrier that we estimated from the measured lifetime of SiH₃ on Si(001) and an assumed prefactor, with zero-point terms added and the lowest of our mechanisms, r²SCAN+rVV10 was 0.34 eV too low (36% of its size). On the same structures the error was 0.34 eV (37%) in HSE06-D3(BJ), 0.53 eV (56%) in rev-vdW-DF2, 0.40 eV (43%) in RPBE. RPBE has no dispersion term, so can put a state that dispersion binds, as it does a large adsorbed molecule, far too high. The methods' agreement is therefore also counted without it."], "members": [{"member": "Ge, at the two atoms of one dimer (Ge–BH₂ and Ge–H)", "note": "Its own record lists a doubt.", "r²SCAN+rVV10": -0.3, "HSE06-D3(BJ)": -0.18, "rev-vdW-DF2": -0.04, "RPBE": -0.03}, {"member": "Si, at the two atoms of one dimer (Si–BH₂ and Si–H)", "note": "Its own record lists a doubt.", "r²SCAN+rVV10": -0.76, "HSE06-D3(BJ)": -0.66, "rev-vdW-DF2": -0.63, "RPBE": -0.63}], "agreement": {"margin": 0.03, "all methods but RPBE": {"on_each_member's_sign": {"agree": 2, "disagree": 0}, "on_each_pair's_order": {"agree": 1, "disagree": 0}}, "all methods": {"on_each_member's_sign": {"agree": 1, "disagree": 0, "too_close_to_tell": 1}, "on_each_pair's_order": {"agree": 1, "disagree": 0}}, "HSE06-D3(BJ) against r²SCAN+rVV10": {"on_each_member's_sign": {"agree": 2, "disagree": 0}, "on_each_pair's_order": {"agree": 1, "disagree": 0}, "mean_difference": 0.11, "mean_absolute_difference_as_percent_of_the_mean_size": 20.8, "mean_absolute_difference_in_changes_between_members_as_percent_of_their_mean_size": 4.3}, "rev-vdW-DF2 against r²SCAN+rVV10": {"on_each_member's_sign": {"agree": 2, "disagree": 0}, "on_each_pair's_order": {"agree": 1, "disagree": 0}, "mean_difference": 0.195, "mean_absolute_difference_as_percent_of_the_mean_size": 36.8, "mean_absolute_difference_in_changes_between_members_as_percent_of_their_mean_size": 28.3}, "RPBE against r²SCAN+rVV10": {"on_each_member's_sign": {"agree": 1, "disagree": 0, "too_close_to_tell": 1}, "on_each_pair's_order": {"agree": 1, "disagree": 0}, "mean_difference": 0.2, "mean_absolute_difference_as_percent_of_the_mean_size": 37.7, "mean_absolute_difference_in_changes_between_members_as_percent_of_their_mean_size": 30.4}}}]}